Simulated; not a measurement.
{"formula": "Er2MnC4", "space_group": "P-1", "property": "Bader charges", "method": {"name": "r²SCAN, with Bader's analysis of the density", "program": "our DFT code", "known_error": "In our tests on ten compounds of lanthanides with 4f in the core, our DFT code's charge on the lanthanide was 0.03 to 0.08 e higher than VASP's, and no other element's differed by more."}, "notes": ["Sites are numbered by element in the order of the structure's list, and are given only where an element's atoms differ by 0.05 e or more.", "A Bader charge is not an oxidation state: in a salt it's usually smaller, and in an alloy it also counts how the atoms share the space.", "Our own script averages the atoms' charges, and gives any maximum of the density on a bond between two like atoms of a non-metal or metalloid to those atoms.", "Electrons between the atoms, as in an electride, count as an atom's unless the density has a maximum there.", "The remaining notes are on the crystal's structure and ground state.", "Er is calculated as trivalent, with its 4f electrons held in the core, so their moment and levels are left out. Its PAW file is pslibrary's, regenerated with an added f projector that was set by agreement with VASP.", "r²SCAN can give a metal moments that are too large, or that the real one lacks, and can choose the wrong order."], "caution": "The crystal's structure or ground state is in some doubt; see the notes after the results.", "values": {"mean_charges_e": {"Er": 1.82, "Mn": 0.86, "C": -1.12}, "charges_of_unlike_sites_e": {"C1": -1.09, "C2": -1.15, "C3": -1.17, "C4": -1.09}, "mean_basin_volumes_Å3": {"Er": 14.0, "Mn": 11.4, "C": 12.6}}, "structure": {"cell": {"a": 5.041, "b": 6.511, "c": 6.533, "alpha": 71.17, "beta": 67.42, "gamma": 67.79}, "sites": [["Er", "2i", 0.1463, 0.2017, 0.0091], ["Er", "2i", 0.3512, 0.4898, 0.2997], ["Mn", "2i", 0.2481, 0.004, 0.5009], ["C", "2i", 0.0559, 0.7416, 0.5957], ["C", "2i", 0.1319, 0.5257, 0.7157], ["C", "2i", 0.3708, 0.7795, 0.9762], ["C", "2i", 0.4125, 0.906, 0.7616]], "relaxed_in": "r²SCAN", "starting_structure": "a calculated one from the Materials Project"}, "ground_state": {"method": "r²SCAN", "program": "our DFT code", "energy_above_hull_meV_per_atom": 20, "magnetic_order_without_4f_moments": "antiferromagnetic"}, "notes_on_the_results": {"notes": ["The remaining notes are on the crystal's structure and ground state.", "The crystal's relaxation began in space group Ibam with 14 atoms in the primitive cell, and didn't keep that symmetry.", "Against the structure on which the magnetic orders were first compared, the lowest one's relaxation strains the crystal by up to 1.5% and shifts atoms by up to 0.13 Å."]}, "run_times": {"this_property": ["Our DFT code, r²SCAN single point with Bader charges (28 atoms, 288 k-points, spin-polarised): 3.8 min on 16 vCPUs (AMD EPYC)."]}}